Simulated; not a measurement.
{"material": "Fm-3m MnS(100) on Pnma GeSe(001)", "family": "junctions of semiconductors and insulators", "design": {"substrate": "GeSe", "film": "MnS", "fit": 1}, "method": "One abrupt interface between two stoichiometric slabs in vacuum, at 0 K, with the film strained to the substrate. Indices are on the axes of each space group's standard setting. Each crystal was relaxed beforehand in r²SCAN+rVV10 in VASP. The learned potential PET-MAD ranked its faces and endings, and with D3 chose the arrangement, and but for magnetic metals and some other magnets set the film's thinning and inner displacements and each slab's far face, which DFT holds as they are. r²SCAN+rVV10 in our DFT code (PAW, 480 eV, dipole correction) relaxed up to 6 Å on each side of the interface, and the same atoms of each slab alone, for up to three pairs of endings. The values are those of the pair with the highest work of separation less the cost of its two cuts, which is the potential's less what the bare slabs gain in DFT. Band edges are those of the unstrained bulk crystals in HSE06, plus any spin–orbit shift from r²SCAN in VASP, lined up by the atoms' potentials in each slab's middle, and followed to the interface along any field there.", "check_against_measurements": {"summary": "The valence offsets were compared with published measurements on 103 pairs, whatever face was measured, and the conduction offsets on 40, many of them derived from measured gaps. They were 0.91 and 0.93 eV off (root mean square). Half of the valence offsets were within 0.38 eV, but 19 missed by over 1 eV, and the worst by 3.9 eV. Sorted afterwards, those with a face that is said to be made neutral by a partly filled plane, or with a warning of a field, did no better than predicting no change, and those with a gap of over 6 eV were about 1.2 eV off. The work and the dipole are unchecked. About a fifth of the library was added after this comparison: most of its magnets, ordered alloys and semimetals, every crystal of over 24 atoms, and those with Pr, Nd or a noble gas.", "properties": {"valence offset": {"bar": "missed, with a mean error in a change of 0.92 eV, against a bar of 0.35 and 1.76 for predicting no change", "least_change_taken_as_resolved": "0.95 eV"}, "conduction offset": {"bar": "missed, with a mean error in a change of 0.70 eV, against a bar of 0.35 and 1.42 for predicting no change", "least_change_taken_as_resolved": "0.95 eV"}}}, "known_limit": "Our DFT code often warns that a k-mesh, which is shifted off Γ, lacks the crystal's symmetry. For 107 bulk crystals with that warning, the HSE06 gaps were within 0.1 eV of VASP's. Its effect on the slabs is untested.", "warnings": ["HSE06 can miss a magnet's gap by over 1 eV. It makes those of iron(III)'s and chromium(III)'s oxides too wide, and those of manganese(II)'s compounds too narrow.", "Nothing tests how far the two crystals would react in time, or whether this interface could be grown. Other faces, endings or oxygen contents can give very different values."], "caution": "Some of these results are doubtful; see the notes after them.", "substrate": {"formula": "GeSe", "space_group": "Pnma", "lattice_lengths_A": [10.904, 3.785, 4.571], "face": "(001)", "cells_in_the_ending": 1, "outer_planes_before_relaxing": "Ge, Se₂ at 1.8 Å, Ge at 2.3 Å", "on_the_relaxed_bare_face": "each element's outermost atom lies at a depth of 0.0 Å for Ge and 1.3 Å for Se", "hse06_gap_eV": 1.33, "r2scan_rvv10_gap_without_spin_orbit_coupling_eV": 1.04, "spin_orbit_coupling_included": true, "bare_ionisation_energy_eV": 4.86, "bare_electron_affinity_eV": 3.53}, "film": {"formula": "MnS", "space_group": "Fm-3m", "lattice_lengths_A": [5.145, 5.145, 5.145], "face": "(100)", "cells_in_the_ending": 1, "outer_planes_before_relaxing": "Mn₂S₂, Mn₂S₂ at 2.6 Å", "on_the_relaxed_bare_face": "each element's outermost atom lies at a depth of 0.0 Å for S and 0.2 Å for Mn", "space_group_note": "The group is that without the spins. The cell was relaxed in a magnetic order of lower symmetry.", "note": "The lattice lengths are the unstrained crystal's, and the bare levels the strained film's.", "hse06_gap_eV": 2.82, "r2scan_rvv10_gap_without_spin_orbit_coupling_eV": 1.64, "spin_orbit_coupling_included": false, "bare_ionisation_energy_eV": 5.3, "bare_electron_affinity_eV": 2.48}, "fit": "3 cells of MnS(100) on 2 of GeSe(001), with [01-1] along [010], in 82.6 Å² and 164 atoms; the film is strained by +4.3% and −0.3% in the plane and −0.9% along its normal", "values": {"valence_offset_eV": -0.19, "conduction_offset_eV": 1.3, "work_of_separation_J_per_m2": 0.45, "shortest_distance_across_A": 2.64, "interface_dipole_eV": 0.25, "alignment": "straddling (type I), with the lower conduction edge in GeSe and the higher valence edge in GeSe"}, "standard_errors": {}, "definitions": {"valence_offset_eV": "The film's valence edge less the substrate's.", "conduction_offset_eV": "The film's conduction edge less the substrate's.", "work_of_separation_J_per_m2": "The energy to part the interface into two relaxed slabs, with the film still strained.", "shortest_distance_across_A": "The shortest distance between an atom of the substrate and one of the film.", "interface_dipole_eV": "How far joining raises the film's levels against the substrate's, from where a common vacuum level puts them."}, "search": ["the learned potential PET-MAD, with D3's dispersion, relaxed 32 placings, and has a work of separation of 0.38 J/m² for this one", "GeSe ends, before relaxing and in one cell of its face, in Ge, Se₂ at 1.8 Å, Ge at 2.3 Å", "MnS ends, before relaxing and in one cell of its face, in Mn₂S₂, Mn₂S₂ at 2.6 Å", "the potential has no spin, and was given Mg in place of Mn"], "other_endings": [], "bonding": "shortest distance across 2.64 Å (Mn–Ge, the film's atom first); contacts within 1.17 times their covalent radii and 0.7 Å of both atoms' shortest: Mn–Ge 2.4 per nm² at 2.64 Å", "magnetism": ["bulk MnS is antiferromagnetic, with 4.3 µB on Mn, which came lowest from 3 collinear starts in VASP's r²SCAN before it was relaxed, by 76 meV for each magnetic atom; longer and non-collinear orders weren't tried, and the real crystal's may differ", "in our DFT code's spheres, which differ from VASP's, its magnetic atoms nearest the interface have 4.2 to 4.3 µB on Mn, against 4.3 µB on Mn at the bare face; inside the slab they have 4.3 µB on Mn", "MnS's cells are counted as magnetic ones, and its slab's moments needn't cancel", "with spins started as in the bulk, the joined cell has 0.0 µB, and its parts 0.0"], "moments_of_the_structures_atoms_bohr_magnetons": [-0.0, 0.0, 0.0, -0.0, -0.0, 0.0, 0.0, -0.0, -0.0, 0.0, -0.0, -0.0, -0.0, 0.0, 0.0, 0.0, 0.0, 0.0, 0.0, -0.0, 0.0, 0.0, -0.0, -0.0, -0.0, -0.0, -0.0, -0.0, -0.0, 0.0, 0.0, 0.0, 0.0, -0.0, 0.0, 0.0, -0.0, -0.01, 0.0, -0.01, -0.0, 0.0, 0.0, -0.0, -0.0, 0.0, 0.0, -0.0, -0.0, 0.0, 0.0, -0.0, -0.0, 0.0, 0.0, -0.0, -0.0, 0.0, -0.0, 0.0, -0.0, 0.0, 0.0, 0.0, 0.0, 0.0, 0.0, 0.0, 0.0, -0.0, -0.0, -0.0, -0.0, 0.0, -0.0, -0.0, 0.0, 0.01, -0.0, 0.01, 4.3, 0.02, -4.3, -0.02, 4.34, -0.01, -4.34, 0.01, 4.3, 0.0, -4.29, -0.0, 4.3, -0.0, -4.3, 0.0, 4.27, -0.0, -4.27, 0.0, 4.31, 0.01, -4.31, -0.01, 4.25, -0.02, -4.25, 0.02, 4.3, 0.02, -4.3, -0.02, 4.34, -0.01, -4.34, 0.01, 4.3, 0.0, -4.29, -0.0, 4.3, -0.0, -4.3, 0.0, 4.28, -0.0, -4.28, 0.0, 4.29, 0.01, -4.29, -0.01, 4.29, -0.01, -4.29, 0.01, 4.3, 0.02, -4.3, -0.02, 4.34, -0.01, -4.34, 0.01, 4.3, 0.0, -4.29, -0.0, 4.3, -0.0, -4.3, 0.0, 4.27, -0.0, -4.27, 0.0, 4.3, 0.01, -4.3, -0.01, 4.19, -0.02, -4.19, 0.02], "structure": {"cell_A": [[7.571, 0.0, 0.0], [0.0, 10.904, 0.0], [0.0, 0.0, 56.0]], "symbols": "Ge Se Se Ge Ge Se Se Ge Ge Se Se Ge Ge Se Se Ge Ge Se Se Ge Ge Se Se Ge Ge Se Se Ge Ge Se Se Ge Ge Se Se Ge Ge Se Se Ge Ge Se Se Ge Ge Se Se Ge Ge Se Se Ge Ge Se Se Ge Ge Se Se Ge Ge Se Se Ge Ge Se Se Ge Ge Se Se Ge Ge Se Se Ge Ge Se Se Ge Mn S Mn S Mn S Mn S Mn S Mn S Mn S Mn S Mn S Mn S Mn S Mn S Mn S Mn S Mn S Mn S Mn S Mn S Mn S Mn S Mn S Mn S Mn S Mn S Mn S Mn S Mn S Mn S Mn S Mn S Mn S Mn S Mn S Mn S Mn S Mn S Mn S Mn S Mn S Mn S Mn S Mn S", "substrate_atoms": 80, "positions_from_the_learned_potential_A": [[2.84, 0.51, 7.54], [0.95, 1.53, 8.9], [2.84, 9.2, 8.82], [0.94, 4.1, 9.37], [0.94, 9.58, 10.5], [2.84, 3.81, 11.04], [0.95, 7.09, 11.12], [2.84, 1.29, 11.69], [2.84, 6.82, 12.81], [0.95, 1.61, 13.38], [2.84, 9.29, 13.48], [0.95, 4.11, 13.96], [0.95, 9.56, 15.18], [2.84, 3.84, 15.66], [0.95, 7.06, 15.77], [2.84, 1.34, 16.24], [2.84, 6.8, 17.47], [0.95, 1.61, 17.95], [2.84, 9.29, 18.05], [0.95, 4.11, 18.53], [0.95, 9.56, 19.75], [2.84, 3.84, 20.23], [0.95, 7.06, 20.34], [2.84, 1.34, 20.82], [2.84, 6.8, 22.04], [0.95, 1.61, 22.52], [2.84, 9.29, 22.62], [0.95, 4.11, 23.1], [0.95, 9.56, 24.32], [2.84, 3.84, 24.8], [0.95, 7.07, 24.84], [2.84, 1.36, 25.49], [2.84, 6.75, 26.52], [0.95, 1.59, 27.22], [2.84, 9.28, 27.18], [0.95, 4.06, 27.81], [0.94, 9.52, 28.87], [2.83, 3.76, 29.55], [0.94, 6.96, 29.11], [2.84, 6.08, 30.5], [6.62, 0.51, 7.54], [4.73, 1.53, 8.9], [6.62, 9.2, 8.82], [4.73, 4.1, 9.37], [4.73, 9.58, 10.5], [6.62, 3.81, 11.04], [4.73, 7.09, 11.12], [6.62, 1.29, 11.69], [6.63, 6.82, 12.81], [4.73, 1.61, 13.38], [6.62, 9.29, 13.48], [4.73, 4.11, 13.96], [4.73, 9.56, 15.18], [6.62, 3.84, 15.66], [4.73, 7.06, 15.77], [6.62, 1.34, 16.24], [6.62, 6.8, 17.47], [4.73, 1.61, 17.95], [6.62, 9.29, 18.05], [4.73, 4.11, 18.53], [4.73, 9.56, 19.75], [6.62, 3.84, 20.23], [4.73, 7.06, 20.34], [6.62, 1.34, 20.82], [6.62, 6.8, 22.04], [4.73, 1.61, 22.52], [6.62, 9.29, 22.62], [4.73, 4.11, 23.1], [4.73, 9.56, 24.32], [6.62, 3.84, 24.8], [4.73, 7.06, 24.84], [6.63, 1.36, 25.5], [6.63, 6.75, 26.52], [4.73, 1.59, 27.22], [6.62, 9.28, 27.18], [4.73, 4.06, 27.82], [4.73, 9.52, 28.87], [6.62, 3.76, 29.55], [4.73, 6.96, 29.11], [6.62, 6.08, 30.5], [2.8, 10.24, 48.27], [4.69, 1.15, 48.46], [6.58, 10.24, 48.28], [0.9, 1.15, 48.45], [4.69, 1.15, 45.86], [6.58, 10.24, 45.79], [0.9, 1.15, 45.86], [2.8, 10.24, 45.78], [6.58, 10.24, 43.24], [0.9, 1.15, 43.24], [2.8, 10.24, 43.24], [4.69, 1.15, 43.24], [0.92, 1.15, 40.69], [2.81, 10.24, 40.69], [4.7, 1.15, 40.69], [6.6, 10.24, 40.69], [2.83, 10.24, 38.14], [4.72, 1.15, 38.14], [6.61, 10.24, 38.14], [0.94, 1.15, 38.14], [4.72, 1.16, 35.52], [6.61, 10.24, 35.6], [0.93, 1.16, 35.52], [2.82, 10.24, 35.6], [6.61, 10.25, 33.11], [0.93, 1.14, 32.9], [2.82, 10.25, 33.11], [4.72, 1.14, 32.9], [2.8, 2.97, 48.27], [4.69, 4.78, 48.46], [6.58, 2.97, 48.28], [0.9, 4.78, 48.45], [4.69, 4.79, 45.86], [6.58, 2.97, 45.79], [0.9, 4.79, 45.86], [2.8, 2.97, 45.78], [6.58, 2.97, 43.24], [0.9, 4.79, 43.24], [2.8, 2.97, 43.24], [4.69, 4.79, 43.24], [0.92, 4.79, 40.69], [2.81, 2.97, 40.69], [4.7, 4.79, 40.69], [6.6, 2.97, 40.69], [2.83, 2.97, 38.14], [4.72, 4.79, 38.14], [6.61, 2.97, 38.14], [0.94, 4.79, 38.14], [4.72, 4.77, 35.54], [6.61, 2.96, 35.57], [0.93, 4.77, 35.54], [2.83, 2.96, 35.58], [6.61, 2.94, 33.05], [0.93, 4.75, 32.94], [2.82, 2.94, 33.05], [4.72, 4.75, 32.94], [2.8, 6.6, 48.27], [4.69, 8.42, 48.46], [6.58, 6.61, 48.28], [0.9, 8.42, 48.45], [4.69, 8.42, 45.86], [6.58, 6.6, 45.79], [0.9, 8.42, 45.86], [2.8, 6.6, 45.78], [6.58, 6.61, 43.24], [0.9, 8.42, 43.24], [2.8, 6.61, 43.24], [4.69, 8.42, 43.24], [0.92, 8.42, 40.69], [2.81, 6.61, 40.69], [4.7, 8.42, 40.69], [6.6, 6.61, 40.69], [2.83, 6.61, 38.14], [4.72, 8.42, 38.14], [6.61, 6.61, 38.14], [0.94, 8.42, 38.14], [4.72, 8.43, 35.53], [6.61, 6.6, 35.6], [0.93, 8.43, 35.53], [2.83, 6.6, 35.6], [6.61, 6.64, 33.13], [0.93, 8.45, 32.94], [2.82, 6.64, 33.13], [4.72, 8.45, 32.94]], "relaxed_positions_A": [[2.84, 0.51, 7.54], [0.95, 1.53, 8.9], [2.84, 9.2, 8.82], [0.94, 4.1, 9.37], [0.94, 9.58, 10.5], [2.84, 3.81, 11.04], [0.95, 7.09, 11.12], [2.84, 1.29, 11.69], [2.84, 6.82, 12.81], [0.95, 1.61, 13.38], [2.84, 9.29, 13.48], [0.95, 4.11, 13.96], [0.95, 9.56, 15.18], [2.84, 3.84, 15.66], [0.95, 7.06, 15.77], [2.84, 1.34, 16.24], [2.84, 6.8, 17.47], [0.95, 1.61, 17.95], [2.84, 9.29, 18.05], [0.95, 4.11, 18.53], [0.95, 9.56, 19.75], [2.84, 3.84, 20.23], [0.95, 7.06, 20.34], [2.84, 1.34, 20.82], [2.84, 6.8, 22.04], [0.95, 1.61, 22.52], [2.84, 9.29, 22.62], [0.95, 4.11, 23.1], [0.95, 9.56, 24.32], [2.84, 3.84, 24.8], [0.95, 7.07, 24.86], [2.84, 1.36, 25.51], [2.84, 6.74, 26.55], [0.95, 1.61, 27.24], [2.84, 9.3, 27.18], [0.94, 4.09, 27.85], [0.94, 9.53, 28.88], [2.83, 3.75, 29.59], [0.94, 6.95, 29.1], [2.83, 6.1, 30.55], [6.62, 0.51, 7.54], [4.73, 1.53, 8.9], [6.62, 9.2, 8.82], [4.73, 4.1, 9.37], [4.73, 9.58, 10.5], [6.62, 3.81, 11.04], [4.73, 7.09, 11.12], [6.62, 1.29, 11.69], [6.63, 6.82, 12.81], [4.73, 1.61, 13.38], [6.62, 9.29, 13.48], [4.73, 4.11, 13.96], [4.73, 9.56, 15.18], [6.62, 3.84, 15.66], [4.73, 7.06, 15.77], [6.62, 1.34, 16.24], [6.62, 6.8, 17.47], [4.73, 1.61, 17.95], [6.62, 9.29, 18.05], [4.73, 4.11, 18.53], [4.73, 9.56, 19.75], [6.62, 3.84, 20.23], [4.73, 7.06, 20.34], [6.62, 1.34, 20.82], [6.62, 6.8, 22.04], [4.73, 1.61, 22.52], [6.62, 9.29, 22.62], [4.73, 4.11, 23.1], [4.73, 9.56, 24.32], [6.62, 3.84, 24.8], [4.73, 7.07, 24.87], [6.62, 1.36, 25.51], [6.63, 6.74, 26.55], [4.73, 1.61, 27.24], [6.62, 9.3, 27.18], [4.73, 4.09, 27.85], [4.73, 9.53, 28.88], [6.62, 3.75, 29.59], [4.72, 6.95, 29.11], [6.61, 6.09, 30.54], [2.78, 10.23, 48.21], [4.68, 1.14, 48.39], [6.57, 10.23, 48.21], [0.89, 1.14, 48.39], [4.67, 1.14, 45.8], [6.57, 10.23, 45.72], [0.89, 1.14, 45.8], [2.78, 10.23, 45.72], [6.57, 10.23, 43.17], [0.89, 1.15, 43.17], [2.78, 10.23, 43.17], [4.67, 1.15, 43.17], [0.91, 1.15, 40.63], [2.8, 10.23, 40.63], [4.69, 1.15, 40.63], [6.58, 10.23, 40.63], [2.81, 10.23, 38.08], [4.71, 1.15, 38.08], [6.6, 10.23, 38.08], [0.92, 1.15, 38.08], [4.69, 1.15, 35.47], [6.59, 10.24, 35.57], [0.9, 1.15, 35.47], [2.81, 10.24, 35.57], [6.65, 10.25, 33.12], [0.94, 1.13, 32.91], [2.87, 10.25, 33.12], [4.72, 1.13, 32.91], [2.78, 2.96, 48.21], [4.68, 4.78, 48.39], [6.57, 2.96, 48.21], [0.89, 4.78, 48.39], [4.67, 4.78, 45.8], [6.57, 2.96, 45.72], [0.89, 4.78, 45.8], [2.78, 2.96, 45.72], [6.57, 2.96, 43.17], [0.89, 4.78, 43.17], [2.78, 2.96, 43.17], [4.67, 4.78, 43.17], [0.91, 4.78, 40.63], [2.8, 2.96, 40.63], [4.69, 4.78, 40.63], [6.58, 2.96, 40.63], [2.81, 2.96, 38.08], [4.71, 4.78, 38.08], [6.6, 2.96, 38.08], [0.92, 4.78, 38.08], [4.69, 4.77, 35.49], [6.59, 2.96, 35.55], [0.91, 4.77, 35.49], [2.81, 2.96, 35.55], [6.65, 2.95, 33.06], [0.94, 4.73, 32.95], [2.86, 2.95, 33.06], [4.73, 4.73, 32.95], [2.78, 6.6, 48.21], [4.68, 8.41, 48.39], [6.57, 6.6, 48.21], [0.89, 8.41, 48.39], [4.67, 8.41, 45.8], [6.57, 6.59, 45.72], [0.89, 8.41, 45.8], [2.78, 6.59, 45.72], [6.57, 6.6, 43.17], [0.89, 8.41, 43.17], [2.78, 6.6, 43.17], [4.67, 8.41, 43.17], [0.91, 8.41, 40.63], [2.8, 6.6, 40.63], [4.69, 8.41, 40.63], [6.58, 6.6, 40.63], [2.81, 6.6, 38.08], [4.71, 8.41, 38.08], [6.6, 6.6, 38.08], [0.92, 8.41, 38.08], [4.69, 8.42, 35.49], [6.59, 6.59, 35.56], [0.9, 8.42, 35.49], [2.81, 6.6, 35.56], [6.67, 6.65, 33.13], [0.94, 8.44, 32.93], [2.89, 6.65, 33.13], [4.73, 8.44, 32.93]], "largest_force_eV_per_A": 0.071}, "notes_on_the_results": {"warnings": ["The calculated cell of GeSe differs in shape from its measured one by over 5%, so the fit and the strains may not be the real crystal's."]}, "run_times": ["structure search with the learned potential PET-MAD and D3 (164 atoms): 275 s on 16 vCPUs (AMD EPYC).", "r²SCAN+rVV10 potentials and edges of a bulk crystal in our DFT code, 2 runs (4 to 8 atoms): 7 to 8 s each on 16 vCPUs (AMD EPYC).", "HSE06 band edges of a bulk crystal in our DFT code, 2 runs (4 to 8 atoms): 10 s each on 16 vCPUs (AMD EPYC, Intel Xeon).", "r²SCAN+rVV10 relaxation of a slab in our DFT code, 3 runs (80 to 164 atoms): 70 to 742 s each on 16 vCPUs (AMD EPYC, Intel Xeon).", "r²SCAN+rVV10 single point of a slab in our DFT code (164 atoms): 273 s on 60 vCPUs (AMD EPYC).", "r²SCAN+rVV10 single point of a slab in our DFT code, 2 runs (80 to 84 atoms): 47 to 84 s each on 16 vCPUs (AMD EPYC, Intel Xeon)."]}